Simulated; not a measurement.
{"property": "capture of carriers at a defect's level", "host": "tetragonal SrTiO₃", "formula": "SrTiO3", "space_group": "I4/mcm", "defect": "Au on a site of Ti", "symbol": "Au_Ti", "level": "(+1/0)", "series": ["Capture at the levels of Au_Ti in tetragonal SrTiO₃", "Capture at the (+1/0) level of Au_Ti in tetragonal SrTiO₃, alone and with a neighbouring defect", "Capture at the (+1/0) level of defects on a site of Ti in tetragonal SrTiO₃", "Capture at the (+1/0) level of Au on a cation's site, in several hosts"], "method": "Every value is calculated by DFT, and not measured, in our plane-wave PAW DFT code. Each is under its method's name: the screened hybrid HSE06; DD-r²SCAN, which is r²SCAN with a share of 1/ε∞ = 0.177 of unscreened exact exchange; the middle-range hybrid HISS; or plain r²SCAN, whose gap is too narrow. The cell has 130 sites, on r²SCAN's lattice, with one mean-value k-point and smooth cutoffs centred on 510 eV (HSE06 and HISS) and 540 eV (DD-r²SCAN and r²SCAN). Each charge's start came from a search of many sites, shapes and spins in r²SCAN and HSE06. HSE06 relaxed those starts. To find two states that a downhill path joins, one charge's structure is then given the other charge and relaxed. Each method relaxed both states at those spins, and followed each along the line through the minima, with closed shells kept unpolarised. Lower electronic states were searched for at both minima's structures, and not at the other points. The points take a looser SCF tolerance than the default, which moved a test's energy by under 0.2 meV. Where the carrier leaves its orbital on the defect, the difference of the two curves is extended as a straight line. Levels have Kumagai and Oba's correction (Phys. Rev. B 89, 195205), and count from that method's own band edges. The ions beyond the cell are added, as a second vibration that a point charge displaces, to the relaxation energies, Huang–Rhys factors, light, barriers and cross-sections. Cross-sections follow Alkauskas, Yan and Van de Walle (Phys. Rev. B 90, 075202), on each method's anharmonic curves. All take HSE06's electron–phonon coupling with the bands within 26 meV of the edge, uncorrected for the cell's charge, and a point charge's Sommerfeld factor at HSE06's harmonic mean mass. That analysis is by our own code. There is no spin–orbit coupling, dispersion term, vibrational entropy or narrowing of the gap by vibrations.", "lab_check": {"result": "This kind missed most of the marks that were set before it was compared with measurements. Only its levels passed. The figures are HSE06's, mostly for Si, Ge and GaN, and no gate oxide or silicon nitride was checked.", "levels": "Passed in HSE06 and DD-r²SCAN, and missed in the other two. 55 of 57 were found, and missed by 0.13 eV on average (10% of the gap), and by up to 0.67. DD-r²SCAN's missed by 0.13, HISS's by 0.18 and r²SCAN's by 0.28. Differences within a host missed by 0.14 eV, which is 90% of their mean size, though those over 0.2 eV had the right sign in 93% of pairs. The only three in oxides (Ga₂O₃ and ZnO) were all about 0.4 eV too shallow (34 to 71% of their depth). HSE06's gaps of GaN and AlN are 8% too narrow, and the other hybrids' 5 to 16% too wide. Oxides' gaps may be further off.", "relaxation_energies": "Missed. 20 were too large by 0.17 eV on average (53% of the measured mean), as an offset and not a factor, and the other hybrids' were larger still. In GaN about 0.07 eV of that comes from how the measured ones are defined. Changes within a host were good to 28%, and those over 0.1 eV had the right sign in 96% of pairs. Ten phonon energies were 37% too low, largely as they leave out the ions beyond the cell.", "light": "Missed. All 16 energies were too low, by 0.45 eV on average (17%; DD-r²SCAN's missed by 12% and HISS's by 11%) and by up to 1.3 in ZnO, though changes over 0.2 eV within a host all had the right sign. Ten widths in GaN were within 11% on average, but their order was unreliable.", "cross_sections": "Missed badly. 30 of 44 got a value. The 16 that release under three times their relaxation energy were off by a median factor of 10, and by up to 10⁵. The other 14 were off by a median factor of about 6,000, and by up to 10¹⁰ or more, nearly all too low, as were all 7 at attractive centres.", "barriers": "Missed. The cross-sections' own had a value for only 11, which missed by 0.02 eV on average, or as much as their size. Of the 16 classical barriers on the curves, 8 were under 0.1 eV, and the rest were 0.12 to 2.3 eV. So a high barrier or a small cross-section here doesn't show that the real capture is slow."}, "known_error": "A random sample, of 69 levels of 25 defects, was repeated in HSE06 in a cell about twice as large, at one k-point. In gaps over 2 eV the levels moved by 0.3% of the gap on average, the relaxation energies by 1.5% of their mean and the barriers by 5% of theirs. In narrower gaps those were 1.3%, 7% and 27%, the last mostly in a few cases. Cross-sections typically moved under twofold, but at worst by over 10⁵ (in Ge). By the later, fuller set of those repeats, about one in nine distances between the minima, and one in seven Huang–Rhys factors, moved by 10% or more. Searching 26 crossings in all coordinates changed their barriers by about 20% of their mean, and lowered 5 by over 0.1 eV. In a small cell, VASP's HSE06 repeated 172 sums of the two relaxation energies to 0.3% of their mean in the wider gaps, and to 0.5% in the narrower. In one more it ended in another electronic state, and was 55% higher. A barrier that rests on an extended curve is rough. Searching 47 defects again, with three times the random moves, found a state that was over 0.1 eV lower at 5 of their 154 stable charges (3%), all in oxides.", "definitions": "Q is the mass-weighted distance along the straight line from the higher charge's minimum (x = 0) to the lower's (x = 1). A charge's relaxation energy is its energy at the other's structure above its own minimum. Its phonon energy is from the cell's curvature along Q about that minimum, and its Huang–Rhys factor counts the phonons in its relaxation. A barrier on the curves is the least classical energy at which the two states meet, with the carrier at its band's edge. Tunnelling or a crossing off the line can make a real activation energy far lower, and a repulsive centre's field adds to it. Marcus's is (released − λ)²/4λ, for the mean relaxation energy λ, where the two are within twofold. A capture is inverted if it releases more than the final charge's relaxation energy. Light's energies are vertical ones, between the level and that band's edge. They're given where they lie in the gap and both charges keep the carrier on the defect, and don't show that it glows. A width is at half height, for a Gaussian. It takes one vibration along the line for all those in the cell, and so is narrower than they would give wherever soft and stiff ones both take part. A cross-section is for direct capture by many phonons alone, into one final structure, and is the coefficient over √(3kT/m), with the density-of-states mass. It leaves out capture through excited or hydrogen-like states, other vibrations, Auger capture and light, so a real one can be far larger. The carrier is taken to be in its band, though many oxides trap holes by themselves. A host's atom between the sites, with an empty site beside it, has sometimes just swung aside by about 1 Å, with its bonds whole. A small v is a vacancy.", "notes_with_values_in_HSE06_unless_they_name_another_method": ["This host has a very soft polar vibration, so its values depend more than most on the cell and the lattice.", "Some of these results are doubtful; see the notes after them."], "band_gap_eV": {"HSE06": 3.35, "DD-r²SCAN": 3.75, "HISS": 4.06, "r²SCAN": 2.3}, "level_above_valence_band_eV": {"HSE06": 1.94, "DD-r²SCAN": 2.12, "HISS": 2.34, "r²SCAN": 1.43}, "distance_between_the_minima_u½Å": {"HSE06": 2.69, "DD-r²SCAN": 2.93, "HISS": 2.71, "r²SCAN": 6.16}, "longest_move_of_an_atom_Å": {"HSE06": 0.23, "DD-r²SCAN": 0.24, "HISS": 0.24, "r²SCAN": 0.38}, "part_of_each_relaxation_energy_from_ions_beyond_the_cell_eV": 0.31, "states": [{"charge": 1, "net_spin_μB": 0, "structure_in_HSE06": "One Au lies on a 6-fold site of Ti, with 6 O at 1.96 to 1.97 Å.", "relaxation_energy_eV": {"HSE06": 1.35, "DD-r²SCAN": 1.35, "HISS": 1.5, "r²SCAN": 1.16}, "phonon_energy_meV": {"HSE06": 37, "DD-r²SCAN": 33, "HISS": 38, "r²SCAN": 16}, "Huang_Rhys_factor": {"HSE06": 32.0, "DD-r²SCAN": 34.0, "HISS": 34.0, "r²SCAN": 56.0}}, {"charge": 0, "net_spin_μB": 1, "structure_in_HSE06": "One Au lies on a 6-fold site of Ti, with 6 O at 1.98 to 2.15 Å.", "relaxation_energy_eV": {"HSE06": 1.37, "DD-r²SCAN": 1.38, "HISS": 1.54, "r²SCAN": 1.11}, "phonon_energy_meV": {"HSE06": 36, "DD-r²SCAN": 33, "HISS": 38, "r²SCAN": 17}, "Huang_Rhys_factor": {"HSE06": 33.0, "DD-r²SCAN": 35.0, "HISS": 35.0, "r²SCAN": 50.0}}], "electron_capture": {"reaction": "Au_Ti(+1) + e⁻ → Au_Ti(0)", "centre": "attractive", "energy_released_eV": {"HSE06": 1.41, "DD-r²SCAN": 1.63, "HISS": 1.72, "r²SCAN": 0.87}, "barrier_rests_on_an_extended_curve_in": "HSE06, DD-r²SCAN, HISS and r²SCAN", "barrier_on_the_curves_eV": {"HSE06": 0.0, "DD-r²SCAN": 0.01, "HISS": 0.0, "r²SCAN": 0.03}, "Marcus's_barrier_eV": {"HSE06": 0.0, "DD-r²SCAN": 0.01, "HISS": 0.01, "r²SCAN": 0.01}, "emitted_light_eV": {"DD-r²SCAN": 0.25, "HISS": 0.18}, "absorbed_light_that_frees_the_carrier_eV": {"HSE06": 2.76, "DD-r²SCAN": 2.98, "HISS": 3.21, "r²SCAN": 2.03}, "doubts_on_the_cross_section": "The coupling along the line is very weak, as it is where symmetry forbids it, so other vibrations, or a band just past the edge, may carry the capture. An attractive centre often captures much faster through its hydrogen-like states.", "direct_multiphonon_cross_section_at_300_K_cm²": {"HSE06": 1.8e-16, "DD-r²SCAN": 1.7e-16, "HISS": 1.6e-16, "r²SCAN": 4e-16}, "its_range_among_the_hybrids_in_decades": 0.1, "in_HSE06": {"coupling_eV_per_u½Å": 0.0035, "coupling_taken_at": "Au_Ti(0)", "Sommerfeld_factor_at_300_K": 1.2, "coefficient_at_300_K_cm³_per_s": 2.1e-09, "cross_section_cm²": {"150 K": 3.1e-16, "450 K": 1.3e-16}, "its_activation_energy_near_300_K_eV": -0.02}}, "hole_capture": {"reaction": "Au_Ti(0) + h⁺ → Au_Ti(+1)", "centre": "neutral", "energy_released_eV": {"HSE06": 1.94, "DD-r²SCAN": 2.12, "HISS": 2.34, "r²SCAN": 1.43}, "barrier_on_the_curves_eV": {"HSE06": 0.08, "r²SCAN": 0.02}, "Marcus's_barrier_eV": {"HSE06": 0.06, "DD-r²SCAN": 0.1, "HISS": 0.11, "r²SCAN": 0.02}, "emitted_light_eV": {"HSE06": 0.59, "DD-r²SCAN": 0.77, "HISS": 0.84, "r²SCAN": 0.27}, "its_width_at_0_K_eV": {"DD-r²SCAN": 0.56, "HISS": 0.61}, "absorbed_light_that_frees_the_carrier_eV": {"HSE06": 3.31, "DD-r²SCAN": 3.5, "HISS": 3.88}, "direct_multiphonon_cross_section_at_300_K_cm²": {"HSE06": 3.8e-17, "DD-r²SCAN": 1.6e-17, "HISS": 1.2e-17}, "its_range_among_the_hybrids_in_decades": 0.5, "in_HSE06": {"coupling_eV_per_u½Å": 0.019, "coupling_taken_at": "Au_Ti(0)", "Sommerfeld_factor_at_300_K": 1.0, "coefficient_at_300_K_cm³_per_s": 2.5e-10, "cross_section_cm²": {"150 K": 2.8e-17, "450 K": 5.1e-17}, "its_activation_energy_near_300_K_eV": 0.02}}, "agreement_between_methods": {"the_level_lies": {"in the gap's upper half": "HSE06, DD-r²SCAN, HISS and r²SCAN"}, "the_lower_barrier_on_the_curves_is": {"the electron's": "HSE06, DD-r²SCAN and HISS", "neither, within 0.05 eV or both too high": "r²SCAN"}, "the_electron's_capture_is": {"inverted": "HSE06, DD-r²SCAN and HISS", "not inverted": "r²SCAN"}, "the_hole's_capture_is": {"inverted": "HSE06, DD-r²SCAN, HISS and r²SCAN"}, "range_of_λ_among_the_hybrids_as_percent_of_its_mean": 11}, "atoms_in_HSE06": {"orbital_that_takes_the_carrier": "By Löwdin's projections at x = 0.5 and one k-point, which can make like atoms differ, it has 33% on Au1 (mostly d), 18% on O1 (mostly p) and 16% on O5 (mostly p), and 4% on the half of the atoms that is furthest from the defect.", "bonds_and_near_distances_that_change_most_Å_from_+1_to_0": ["O1–Ti2 2.057 → 1.866", "Ti1–O5 2.007 → 1.823", "O5–Au1 1.969 → 2.151", "O1–Au1 1.959 → 2.136", "Sr7–O7 2.785 → 2.921", "O5–Sr2 2.907 → 3.034"], "columns": "atom | place at x = 0, in Å from the defect's middle | move to x = 1, in Å | moments at x = 0 and 1, in μB | Bader charges likewise", "nearest_atoms": ["Au1 | 0.00 0.00 0.00 | 0.00 0.00 0.01 | 0.00 0.42 | 1.79 1.56", "O1 | -0.03 -0.13 1.95 | 0.09 -0.12 0.18 | 0.00 0.19 | -1.18 -1.21", "O2 | -1.49 -1.27 -0.12 | 0.03 -0.06 -0.03 | 0.00 0.03 | -1.18 -1.21", "O3 | -1.26 1.50 0.08 | -0.07 -0.04 0.09 | 0.00 0.02 | -1.18 -1.21", "O4 | 1.28 -1.49 -0.08 | 0.06 0.04 -0.09 | 0.00 0.02 | -1.19 -1.21", "O5 | 0.04 0.13 -1.97 | -0.04 0.12 -0.16 | 0.00 0.17 | -1.19 -1.21", "O6 | 1.50 1.27 0.11 | -0.03 0.06 0.04 | 0.00 0.02 | -1.19 -1.21", "Sr1 | 2.72 -0.01 -1.93 | 0.00 -0.01 0.00 | 0.00 0.00 | 1.64 1.64", "Sr2 | -0.04 -2.78 -1.92 | 0.00 -0.01 -0.01 | 0.00 0.00 | 1.64 1.64", "Sr3 | -0.05 2.78 -1.93 | 0.00 0.02 0.01 | 0.00 0.00 | 1.64 1.64", "Sr4 | 2.73 -0.02 2.02 | -0.01 0.00 0.01 | 0.00 0.00 | 1.64 1.64", "Sr5 | -0.03 2.76 2.00 | 0.00 0.00 0.01 | 0.00 0.00 | 1.64 1.64", "Sr6 | -2.77 -0.02 1.98 | -0.01 0.01 0.00 | 0.00 0.00 | 1.65 1.64", "Sr7 | -2.80 0.01 -1.94 | 0.00 -0.01 0.02 | 0.00 0.00 | 1.64 1.64", "Ti1 | -0.05 0.01 -3.97 | -0.01 0.01 0.03 | 0.00 0.03 | 2.41 2.40", "Ti2 | -0.07 -0.02 4.01 | -0.01 0.00 -0.03 | 0.00 0.04 | 2.40 2.40", "O7 | -1.42 1.32 -3.97 | 0.00 0.03 -0.14 | 0.00 0.00 | -1.34 -1.34"]}, "curves_in_HSE06": {"columns": "x | Q in u½Å | the cell's energy in eV above its own minimum, of Au_Ti(+1) | of Au_Ti(0). Brackets mark a point that the curve leaves out, as one charge's electrons are changing their state there or before it, and a dash one that wasn't obtained.", "points": ["-1.34 | -3.60 | 2.629 | –", "-1.02 | -2.73 | 1.425 | –", "-0.69 | -1.86 | 0.622 | (2.109)", "-0.36 | -0.96 | 0.155 | (1.452)", "0.00 | 0.00 | 0.000 | (1.056)", "0.25 | 0.67 | 0.070 | 0.616", "0.50 | 1.34 | 0.273 | 0.276", "0.75 | 2.02 | 0.597 | 0.070", "1.00 | 2.69 | 1.036 | 0.000", "1.35 | 3.64 | 1.841 | 0.147", "1.71 | 4.60 | 2.835 | 0.612", "2.06 | 5.55 | (3.855) | 1.413", "2.42 | 6.52 | – | 2.602"]}, "host_crystal": {"primitive_cell_Å": ["-5.5178 0.0000 0.0000", "0.0000 -5.5178 0.0000", "2.7589 2.7589 3.9129"], "supercell_matrix": [[-2, 1, 0], [-1, -1, 1], [2, 1, 3]], "nearest_image_Å": 12.3, "means_over_directions_in_r²SCAN": {"optical_permittivity": 5.65, "static_permittivity": 335.0, "mean_longitudinal_optical_phonon_meV": 91}, "masses_of_one_band_and_valley_in_HSE06": {"electron": {"density_of_states": 1.0, "harmonic_mean": 0.59}, "hole": {"density_of_states": 3.2, "harmonic_mean": 1.2}}}, "notes_on_the_results": {"notes_with_values_in_HSE06_unless_they_name_another_method": ["Au_Ti(0) is never the lowest charge (a negative U), by at least 0.08 eV: +1 and -1 are equal at 1.86 eV from the valence band's edge.", "In HSE06, DD-r²SCAN, HISS and r²SCAN the carrier changes its orbital on the defect between the minima. The curves keep to one orbital, so barriers beyond that change are less sure.", "In the search for starts, HSE06's perfect cell of this host gained energy by distorting, and a defect's two charges may take unequal parts of that gain."]}, "run_times": ["HSE06 relaxation and search for lower electronic states in our DFT code, 3 runs (130 atoms): 26 to 33 s each on one H100.", "HSE06 in our DFT code: both charges' relaxations, the points of both curves, and the searches for lower electronic states (130 atoms): 169 s on one H100.", "HSE06 relaxation of the perfect supercell, and band edges in the primitive cell, in our DFT code (130 atoms): 22 s on one H100.", "HSE06 electron–phonon couplings with the band edges in our DFT code (130 atoms): 104 s on one H100.", "DD-r²SCAN in our DFT code: both charges' relaxations, the points of both curves, and the searches for lower electronic states (130 atoms): 250 s on one H100.", "DD-r²SCAN relaxation of the perfect supercell, and band edges in the primitive cell, in our DFT code (130 atoms): 32 s on one H100.", "HISS in our DFT code: both charges' relaxations, the points of both curves, and the searches for lower electronic states (130 atoms): 231 s on one H100.", "HISS relaxation of the perfect supercell, and band edges in the primitive cell, in our DFT code (130 atoms): 38 s on one H100.", "r²SCAN in our DFT code: both charges' relaxations, the points of both curves, and the searches for lower electronic states (130 atoms): 841 s on 32 vCPUs (AMD EPYC 9755).", "r²SCAN relaxation of the perfect supercell, and band edges in the primitive cell, in our DFT code (130 atoms): 18 s on 32 vCPUs (Intel Xeon)."]}